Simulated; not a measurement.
{"fragment": "CH2CH(CH2)O", "formula": "C3H5O", "face": "Mo(321)", "about": "Part of a network of reactions for the thermal atomic layer deposition of Mo on itself. The slab was cut from the crystal at rev-vdW-DF2's lattice (a = 3.149 Å), and is 8.2 Å thick, with its lowest 45% of atoms held. It has narrow (110) terraces, between close-packed steps. In rev-vdW-DF2's tests of this slab with Cl, CO and an adatom, a finer k-mesh than the energies' moved an energy of adsorption by up to 0.02 eV (0.9%), a wider cell (where the site was the same) by 0.010 eV (0.5%), and more held layers by 0.007 eV (0.4%), where the percentages are of those energies' mean size.", "method": "Plane-wave PAW DFT. rev-vdW-DF2 made the structures and vibrations, from starts that learned potentials proposed, and r²SCAN+rVV10, optB88-vdW and RPBE are single points on those structures. optB88-vdW is close kin to rev-vdW-DF2, so their agreement shows little, and RPBE has no dispersion, so it binds large fragments too weakly. A star marks what is adsorbed. Each fragment is alone in its cell on a clean face, where a film that grows is crowded and rough. Energies are electronic, with no zero-point energy unless they say so. The slab is Mo66, with its lowest 30 atoms held, in a cell of 1.11 nm² by 25 Å, with a dipole correction. Its k-mesh is 2×2 shifted for structures and 3×3 for energies, which are extrapolated from a Gaussian smearing of 0.2 eV. Each energy had a search for lower electronic states. rev-vdW-DF2's also tested for a magnet, and the other methods have spin only where it found one. Free molecules and solids were relaxed in rev-vdW-DF2 too, in cells and meshes of their own, and each method has one cutoff for them and the slab. Atoms count as bonded within 1.22 times the sum of their covalent radii plus 0.1 Å, and hollows of different stacking aren't told apart. Wavenumbers are with the slab held still, so by the reduced mass the stretch of a bond to one of its atoms is too low, by up to about half where that atom is much the lighter.", "search": "The learned potential PET-MAD relaxed 112 starts, which were made by docking it at random sites. It then tried 64 changes to the lowest. Another learned potential relaxed 144 more starts. DFT relaxed 5 of the proposed structures.", "known_errors": ["Against 9 binding energies of H, O and small molecules on Ru, Rh and Ir, derived from measurements, the mean absolute error was 0.33 eV (29% of the mean size) in rev-vdW-DF2, 0.49 (43%) in r²SCAN+rVV10, 0.33 (29%) in optB88-vdW and 0.29 (25%) in RPBE. In rev-vdW-DF2, all of them were too strong. RPBE's error is mostly that of NH₃ and two alkanes, which it binds too weakly or not at all. In rev-vdW-DF2, 7 differences between them of over 0.2 eV (0.61 on average) were 25% off, and 100% had the right sign. So rev-vdW-DF2 missed our pass mark (0.2 eV and 25%, with differences under 50% off and 85% right in sign). Trends between faces are barely tested. No measured case had a halogen, a precursor or a large ligand, or was on Mo or a compound.", "A random 75 early fragments were searched again, about three times as hard and from another seed. In rev-vdW-DF2 that found a state over 0.1 eV lower (3% of a mean formation energy) in 6 of them, by at most 0.8 eV. The larger ones among them had had about 50 to 65 starts on PET-MAD, where later ones have 112."], "first_starts_that_became_something_else_on_PET-MAD": {"CH2C(CH2)O* + H*": 21, "CH2CHCH2* + O*": 3, "cyclo[CH(CH2)CH2O]*": 2, "CH2CH(CH)O* + H*": 1, "others": 3}, "formation_energy_eV": {"reaction": "3 CH4(g) + H2O(g) → CH2CH(CH2)O* + 4.5 H2(g)", "rev-vdW-DF2": 0.85, "r²SCAN+rVV10": 0.88, "optB88-vdW": 0.85, "RPBE": 2.39, "range": "1.54 eV, 124% of their mean size (0.03 eV without RPBE)", "signs": "agree"}, "in_rev-vdW-DF2": {"bonded": "C to 2 Mo (×2); C to 1 Mo; O to 2 Mo", "bonds_to_the_slab_Å": {"C1–Mo(s)": [2.27, 2.47], "C4–Mo(s)": [2.47], "C6–Mo(s)": [2.34, 2.46], "O9–Mo(s)": [2.08, 2.12]}, "own_bonds_Å": {"C1–H2": 1.1, "C1–H3": 1.11, "C1–C4": 1.56, "C4–H5": 1.11, "C4–C6": 1.53, "C6–H7": 1.11, "C6–H8": 1.12, "C4–O9": 1.49}, "bader_charge_e": -1.43, "bader_charges_e": {"C1": -0.42, "H2": 0.02, "H3": 0.0, "C4": 0.39, "H5": 0.03, "C6": -0.41, "H7": 0.02, "H8": -0.01, "O9": -1.05}, "work_function_eV": {"clean": 4.45, "with_it": 4.17}, "d_band_centre_of_the_bonded_atoms_when_clean_eV": -0.17, "largest_move_of_a_slab_atom_Å": 0.15, "wavenumbers_cm-1": "124 181 207 324 331 366 402 428 511 591 622 738 823 913 970 1040 1058 1130 1226 1238 1298 1355 2739 2869 2877 2884 2977", "poses_and_their_eV_above_it_on_the_structures_mesh": [["C to 2 Mo (×2); C to 1 Mo; O to 2 Mo", 0.0], ["C to 2 Mo (×2); C to 1 Mo; O to 2 Mo", 0.2], ["C to 2 Mo (×2); C to 1 Mo; O to 2 Mo", 0.23], ["C to 2 Mo (×2); C to 1 Mo; O to 3 Mo", 0.28], ["C to 3 Mo; H to 1 Mo (×2); C to 2 Mo; O to 2 Mo", 0.36]], "structure_Å": "C1 0.00 0.00 1.95; H2 0.63 0.57 2.65; H3 0.07 -1.08 2.18; C4 -1.49 0.44 2.12; H5 -1.78 0.49 3.19; C6 -2.43 -0.42 1.28; H7 -2.40 -1.48 1.63; H8 -3.49 -0.11 1.49; O9 -1.54 1.84 1.64; Mo(s) -0.40 1.11 0.01; Mo(s) 1.38 -0.80 0.07; Mo(s) -3.50 0.55 -0.72; Mo(s) -1.56 -1.30 -0.71; Mo(s) -2.48 2.91 0.12"}, "run_times": ["a search for a fragment's poses with the learned potential PET-MAD (75 atoms): 390 s on 16 vCPUs (AMD EPYC).", "relaxations with a learned potential, and not DFT (75 atoms): 25 s on one shared H100.", "rev-vdW-DF2 relaxation of a slab, 6 runs (66 to 75 atoms): 29 to 299 s each on 16 vCPUs (AMD EPYC, Intel Xeon).", "rev-vdW-DF2 single point on a slab, with a search for lower electronic states, 3 runs (66 to 75 atoms): 16 to 326 s each on 16 vCPUs (AMD EPYC).", "r²SCAN+rVV10 single point on a slab, with a search for lower electronic states, 2 runs (66 to 75 atoms): 117 to 305 s each on 16 vCPUs (AMD EPYC, Intel Xeon).", "optB88-vdW single point on a slab, with a search for lower electronic states, 2 runs (66 to 75 atoms): 36 to 75 s each on 16 vCPUs (AMD EPYC).", "RPBE single point on a slab, with a search for lower electronic states, 2 runs (66 to 75 atoms): 34 to 44 s each on 16 vCPUs (AMD EPYC).", "rev-vdW-DF2 force constants of an adsorbate by finite differences in the DFT code, 2 runs (75 atoms): 614 to 729 s each on 16 vCPUs (Intel Xeon)."]}